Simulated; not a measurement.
{"property": "core-level binding energies and their shifts (XPS)", "surface": "bare Co(0001)", "species": "acetone (acetone), adsorbed whole. 1 of its C is bonded to 1 Co of the surface; its O is bonded to 3 Co of the surface.", "structure_from": "r²SCAN+rVV10 in our DFT code relaxed it, after a search with a learned potential. It's the lowest structure found in which the adsorbate stays whole, and its reactions, which may lead lower, weren't searched for. In that functional it lies at -1.19 eV from the clean slab and the free adsorbate.", "series": ["Core levels after adsorption of aldehydes and ketones on bare Co(0001), changing the groups on the carbonyl", "Core levels after adsorption of acetone on the close-packed faces of bare metals, changing the metal", "Core levels after adsorption of acetone on the metals, nitrides and oxides that meet in selective deposition, changing the surface"], "slab": "The slab was cut from the bulk crystal, with 4 atomic layers. The lowest 2 are held at the bulk's places. Here its cell has 64 Co, 3 C, O and 6 H in all, on 0.84 nm², which makes 1.19 of the added species per nm².", "definition": "A binding energy is the energy that takes one electron out of that atom's core shell, with the other electrons relaxed and the nuclei held, as in the main line of an X-ray photoelectron spectrum (XPS). It counts from the Fermi level. For a shift from a gas, the clean face's work function is added. A shift is this line less the other, so that a positive one is a higher binding energy. Its initial-state part is the change in the depth of the shell's Kohn–Sham level without a hole, and its final-state part is the rest, which is negative where the hole is better screened. Satellites, multiplets and vibrations are left out.", "method": "Plane-wave PAW DFT in VASP 6.6.1, in r²SCAN, RPBE and PBEsol, all on that one structure, with a cutoff of 450 eV, real-space projectors, Gaussian smearing of 0.15 eV, a shifted 3×3 mesh, and the Coulomb kernel cut off across the vacuum. The PAW files are Co, C, O and H. Each energy is the difference of two self-consistent total energies, with and without the hole (ΔSCF). The hole is spherical and has no spin, and the rest of the core is frozen. The runs are spin-polarised, with a free moment. The electron goes to the Fermi level. Our own classical correction, for a charge and its mirror image with the calculated dipole, takes out the repulsion of the hole's periodic images. Charges are Bader's, from critic2, and count the hole's own. They're only a rough guide to a shift, since a hole makes its atom's basin swell, and the border between two atoms of one element moves easily. So a species' gain of Bader electrons overstates what the hole draws from the slab, most of all where its atom is bonded to the surface. A bond here is a distance within about 0.4 Å of the sum of two covalent radii.", "scale": "The calculation gives only differences, so each functional is made to match one measured line of each element, which no shift depends on: O 1s at 539.9 eV in H2O gas (as given by Ozaki et al., 2016); C 1s at 290.84 eV in CH4 gas (as given by Wang and Chong, 2025); Co 2p3/2 at 778.06 eV from the Fermi level in CoTe₂ (as given by Shelke et al., 2025).", "known_errors": "Our lab check was on faces of metals, clean and with atoms or small molecules. r²SCAN missed 19 measured shifts of the substrate's own top atoms by 0.07 eV on average, or 20% of their mean size (RPBE by 0.06 eV and PBEsol by 0.06 eV), and by 0.1 at most, and had the right sign in 15 of the 15 of 0.2 eV or more. It missed 34 binding energies by 0.20 eV on average, or 0.05% (RPBE by 0.26 eV and PBEsol by 0.27 eV), and by 0.7 at most. In a change of those from one species or surface to another it missed by 0.29 eV, or 23% of the changes' mean size. That met our own marks. The scale of Co is set in a metallic crystal, and carries over to other materials less well. On such scales r²SCAN's binding energies of gases were off from measurements by -0.1 to +0.1 eV for Sn, -1.2 to -0.3 eV for Ti, -1.1 to -0.3 eV for Cr, +0.3 to +0.4 eV for Fe and +0.2 to +0.9 eV for Co (at most 0.3%), and no other element was tested. A distance between such a line and another element's has that error too, and shifts between like compounds should be surer. On the molecules by which we chose the PAW files, r²SCAN's shifts differed on average from those of all-electron PySCF, whose whole core relaxes, by 0.03 eV for O (2%; 8 molecules; 0.05 eV in the final-state part alone), 0.05 eV for C (1%; 10 molecules; 0.03 eV in the final-state part alone) and 0.04 eV for Co (5%; 2 molecules; 0.17 eV in the final-state part alone). In tests on Al, Cu or Ru, a line moved by 0.02 eV on average and 0.07 at most with the holes twice as far apart, at the same coverage (6 holes, in PBEsol); by 0.01 eV on average and 0.02 at most with a finer k-mesh (6 holes, in PBEsol); by 0.04 eV on average and 0.14 at most with a cutoff of 600 eV and exact projectors (6 holes, in r²SCAN). At the top of a tall species the holes' distance moved one by 0.11 eV. No thicker slab of a metal was tested. No shift of a surface species from a free molecule was checked against measurements, and such a one also has the error of the face's vacuum level. The lines are for this coverage, and include the field of the species in the other cells. In three PBEsol tests outside metals, a quarter of the coverage moved a line by 0.14 to 0.37 eV, or 14 to 27% of the species' change to the vacuum level. A line also depends on its structure: bonds 0.02 Å shorter moved one molecule's Hf 4f by 0.22 eV.", "substrate": {"about": "Its own lines are of a hole in a supercell of 36 atoms of the bulk crystal, at the slab's calculated lattice. The scales' crystals have lattices of their own, so even a pure metal's line can differ a little from the one that sets its scale.", "binding_energy_eV": {"Co 2p3/2": {"r²SCAN": 778.42, "RPBE": 778.29, "PBEsol": 778.35}}, "clean_face's_work_function_eV": {"r²SCAN": 5.01, "RPBE": 4.78, "PBEsol": 5.1}, "work_function_with_the_species_in_r²SCAN_eV": 4.11}, "lines": [{"line": "O 1s", "atom": "O1", "which_is": "O in acetone, bonded to C, and to 3 Co of the surface", "atoms_like_it_with_itself": 1, "bond_lengths_ang": {"C": [1.37], "surface Co": [2.02, 2.02, 2.06]}, "height_over_the_clean_face's_outermost_heavy_atom_ang": 1.5, "binding_energy_eV": {"r²SCAN": 531.39, "RPBE": 531.46, "PBEsol": 531.66}, "shifts": [{"from": "free acetone's O bonded to C", "eV": {"r²SCAN": -1.38, "RPBE": -1.51, "PBEsol": -1.12}, "initial-state_part_in_r²SCAN_eV": 2.72, "final-state_part_in_r²SCAN_eV": -4.1}], "in_r²SCAN": {"bader_charge_without_and_with_the_hole_e": [-1.13, -0.75], "species'_gain_of_bader_electrons_with_the_hole": 0.77, "correction_for_the_hole's_images_already_included_eV": 0.0}}, {"line": "C 1s", "atom": "C2", "which_is": "C in acetone, bonded to O and 2 C, and to Co of the surface", "atoms_like_it_with_itself": 1, "bond_lengths_ang": {"O": [1.37], "C": [1.5, 1.5], "surface Co": [2.02]}, "height_over_the_clean_face's_outermost_heavy_atom_ang": 2.1, "binding_energy_eV": {"r²SCAN": 284.95, "RPBE": 285.05, "PBEsol": 285.24}, "shifts": [{"from": "free acetone's C bonded to O and 2 C", "eV": {"r²SCAN": -3.74, "RPBE": -3.67, "PBEsol": -3.36}, "initial-state_part_in_r²SCAN_eV": 0.88, "final-state_part_in_r²SCAN_eV": -4.62}], "in_r²SCAN": {"bader_charge_without_and_with_the_hole_e": [0.47, -0.52], "species'_gain_of_bader_electrons_with_the_hole": 0.96, "correction_for_the_hole's_images_already_included_eV": 0.0}}, {"line": "C 1s", "atom": "C3", "which_is": "C in acetone, bonded to 3 H and C", "atoms_like_it_with_itself": 2, "bond_lengths_ang": {"H": [1.09, 1.1, 1.1], "C": [1.5]}, "height_over_the_clean_face's_outermost_heavy_atom_ang": 2.9, "binding_energy_eV": {"r²SCAN": 284.48, "RPBE": 284.51, "PBEsol": 284.45}, "shifts": [{"from": "free acetone's C bonded to 3 H and C", "eV": {"r²SCAN": -1.64, "RPBE": -1.78, "PBEsol": -1.59}, "initial-state_part_in_r²SCAN_eV": 0.95, "final-state_part_in_r²SCAN_eV": -2.59}], "in_r²SCAN": {"bader_charge_without_and_with_the_hole_e": [0.02, -1.11], "species'_gain_of_bader_electrons_with_the_hole": 0.6, "correction_for_the_hole's_images_already_included_eV": -0.07}}, {"line": "Co 2p3/2", "atom": "Co4", "which_is": "surface Co bonded to 9 Co, and to C and O of the species", "atoms_like_it_with_itself": 1, "bond_lengths_ang": {"Co": "2.42 to 2.57", "species C": [2.02], "species O": [2.06]}, "height_over_the_clean_face's_outermost_heavy_atom_ang": 0.1, "doubt": "The atom has a moment, so its measured line is split by the hole's spin, and this is only about the mean of those parts.", "binding_energy_eV": {"r²SCAN": 778.4, "RPBE": 778.28, "PBEsol": 778.31}, "shifts": [{"from": "the substrate's own line", "eV": {"r²SCAN": -0.01, "RPBE": -0.02, "PBEsol": -0.04}, "initial-state_part_in_r²SCAN_eV": -0.18, "final-state_part_in_r²SCAN_eV": 0.17}], "in_r²SCAN": {"bader_charge_without_and_with_the_hole_e": [0.12, 0.01], "moment_without_and_with_the_hole_muB": [1.5, 0.3], "correction_for_the_hole's_images_already_included_eV": 0.0}}, {"line": "Co 2p3/2", "atom": "Co5", "which_is": "surface Co bonded to 9 Co, and to O of the species", "atoms_like_it_with_itself": 2, "bond_lengths_ang": {"Co": "2.42 to 2.56", "species O": [2.02]}, "height_over_the_clean_face's_outermost_heavy_atom_ang": 0.1, "doubt": "The atom has a moment, so its measured line is split by the hole's spin, and this is only about the mean of those parts.", "binding_energy_eV": {"r²SCAN": 778.35, "RPBE": 778.15, "PBEsol": 778.2}, "shifts": [{"from": "the substrate's own line", "eV": {"r²SCAN": -0.06, "RPBE": -0.15, "PBEsol": -0.15}, "initial-state_part_in_r²SCAN_eV": -0.11, "final-state_part_in_r²SCAN_eV": 0.05}], "in_r²SCAN": {"bader_charge_without_and_with_the_hole_e": [0.17, 0.04], "moment_without_and_with_the_hole_muB": [1.91, 0.57], "correction_for_the_hole's_images_already_included_eV": 0.0}}], "agreement_of_the_functionals": {"shifts_whose_sign_they_agree_on": 3, "shifts_whose_sign_they_disagree_on": 0, "other_shifts_within_0.1_eV_of_zero_in_one_or_more": 2, "their_mean_span": "0.22 eV, or 16% of the shifts' mean size"}, "clean_face's_top_atoms'_binding_energies_in_r²SCAN_eV": ["Co bonded to 9 Co, 0.0 Å deep: 778.28", "Co bonded to 12 Co, 1.9 Å deep: 778.47"], "structure": {"about": "In Å, with z along the outward normal. The atoms with lines are numbered, and the rest of the species and the slab's nearest atoms follow.", "cell_ang": [[9.853, 0.0, 0.0], [-4.927, 8.533, 0.0], [0.0, 0.0, 20.0]], "atoms": ["O1 0.00 0.00 0.00", "C2 0.01 1.21 0.65", "C3 -1.25 1.52 1.41", "Co4 -0.01 1.56 -1.34", "Co5 -1.28 -0.66 -1.42", "C 1.27 1.52 1.39", "H 1.35 2.58 1.60", "H 1.27 0.98 2.35", "H 2.16 1.20 0.84", "H -1.23 0.99 2.37", "H -2.15 1.19 0.87", "H -1.33 2.59 1.60", "Co 1.27 -0.66 -1.41", "Co 2.49 1.51 -1.51", "Co -1.23 3.64 -1.51", "Co 1.22 3.64 -1.50", "Co -3.71 -0.64 -1.51", "Co -2.50 1.51 -1.51", "Co -1.24 -2.05 -3.41", "Co -2.46 0.07 -3.41", "Co -2.47 -2.77 -1.50", "Co -0.01 0.07 -3.36", "Co 1.21 2.20 -3.40", "Co -1.23 2.20 -3.40", "Co -0.01 -2.81 -1.50", "Co 3.70 -0.64 -1.51", "Co -3.71 -2.06 -3.42", "Co -0.01 4.35 -3.42", "Co 1.22 -2.05 -3.41", "Co 2.44 0.07 -3.41"]}, "run_times": ["the ground state of a slab in VASP, in PBEsol and then RPBE and then r²SCAN (74 atoms): 3,976 s on 16 vCPUs (Intel Xeon).", "a core hole of a slab in VASP, in PBEsol and then RPBE and then r²SCAN, 5 runs (74 atoms): 4,793 to 6,706 s each on 16 vCPUs (AMD EPYC, Intel Xeon)."]}